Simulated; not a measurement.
{"formula": "AgNiFeF6", "space_group": "P-31c", "property": "lattice thermal conductivity", "of": {"temperature_K": 600}, "method": {"name": "the phonons' Boltzmann equation with three-phonon, four-phonon and isotope scattering but none by spins, and wave-like tunnelling between branches, on forces from r²SCAN+U", "program": "The DFT code, phono3py 4.13 and FourPhonon 1.3, with our own scripts for the force constants", "known_error": "In our tests near 300 K, some in PBEsol, crystals that were too anharmonic for this method or had imaginary modes came out at 0.3 to 4 times the measured value."}, "notes": ["The crystal is taken as perfectly ordered, and any mixing of its elements on one kind of site, as in a solid solution, would usually lower the conductivity, and greatly if their masses differ widely.", "The forces are those of the antiferromagnetic state that was calculated, at 0 K. Heat that the spins carry is left out, and so is their scattering of phonons. That scattering would lower the lattice's part, above all where the spins are disordered. In our test at 300 K, MnF₂, MnO and MnTe, and NiO and Fe₂O₃ with a U, came out at 0.7 to 1.4 times their measured conductivities, but Cr₂O₃ at 3.4 times.", "Wavevectors q are in the reciprocal axes of the conventional cell.", "The remaining notes are on the crystal's structure and ground state.", "In our tests on five chlorides and bromides, the gap in r²SCAN with a U was up to 1.5 eV too narrow. We have tested no fluoride, whose gap may be several eV too narrow.", "r²SCAN+U can choose the wrong magnetic order, or give one to a crystal that really has none."], "caution": "Some of these results are doubtful; see the notes after them.", "values": {"conductivity_W_per_m_K": null}, "structure": {"cell": {"a": 5.275, "c": 10.195}, "sites": [["Ag", "2b", 0, 0, 0], ["Ni", "2c", "1/3", "2/3", 0.25], ["Fe", "2d", "2/3", "1/3", 0.25], ["F", "12i", 0.0086, 0.3745, 0.6457]], "relaxed_in": "r²SCAN+U (U = 2.4 eV on Ni and 2.5 eV on Fe)", "starting_structure": "a calculated one from the Alexandria database"}, "ground_state": {"method": "r²SCAN+U", "program": "dft", "energy_above_hull_meV_per_atom": 34, "magnetic_order": "antiferromagnetic", "kind_of_order_is_decided_in_this_method": false}, "notes_on_the_results": {"notes": ["The conductivity isn't settled, since in displacements as large as thermal motion's at 600 K the cubic forces are 30.6% of the harmonic ones, and we trust force constants of the lattice at rest only up to 30%. The fitted force constants give no imaginary phonon.", "Its phonons' widths are on average 8.3% of their frequencies, where we trust this perturbation theory only up to 8%. Without four-phonon scattering, whose calculated rates are unsure once they are so high, the mean width would be 5.4%. The solution itself came to 1.17 W/(m K), as a mean over directions. That and the figures below may be far off, and count as no values. In our tests, crystals that were too anharmonic mostly came out at 0.4 to 0.9 times their measured conductivities, but CuI at 4 times. The force constants were fitted to the forces in 78 randomly displaced supercells, with Born charges found by perturbation theory with PBEsol+U, on the crystal as relaxed in that, with a U of 3.5 eV on Fe and 6.2 eV on Ni.", "By direction, the solution came to 1.42 W/(m K) in the plane of a and b, and 0.67 along c.", "The heat capacity is 2.91 MJ/(m³ K). In displacements as large as classical thermal motion's, the cubic forces are 31% of the harmonic ones. The strongest bonds set that figure, which says little of a loosely held atom. Over all the modes, most of which carry little heat, the phonons' widths are on average 8.3% of their frequencies, and would be 5.4% without four-phonon scattering. Four-phonon collisions make 27% of the scattering of those that carry the heat.", "Half of the heat is carried by phonons below 50 cm⁻¹, and nine tenths below 217, in a spectrum that reaches 527 and whose widest gap runs from 266 to 297. Half is carried by free paths of over 2.7 nm, in modes that hold 2.2% of the heat capacity. Half is carried by phonons that are faster than 1.8 km/s, and half by those that live longer than 1.5 ps. These medians follow whichever modes still carry the heat, so more scattering can raise them. Those figures are of the mean over directions. In the worst one, half of the heat is carried by modes that hold 0.86% of the heat capacity, and the carriers' velocities have a median component that way of 1.2 km/s, and their lifetimes a median of 1.8 ps. In the best, those are 1.4%, 1.5 km/s and 1.5 ps.", "By frequency, in steps of 50 cm⁻¹ from zero, the shares of the heat are 50, 23, 7, 5, 6, 1, 1 and 1%, with 5% above 400. By branch, counted from the lowest at each wavevector, the first 6 carry 14, 20, 19, 8, 6 and 3%, and the other 48 together 29%.", "These are the 8 modes with the largest shares of the heat on this mesh of 405 wavevectors, each with its number of equivalent wavevectors, its frequency, speed and lifetime, and their joint share: branch 3 at q = (1/9, 0, 0), ×6, 40 cm⁻¹, 4.7 km/s, 4.6 ps, 6.9%; branch 2 at q = (1/9, 0, 1/5), ×12, 22 cm⁻¹, 2.3 km/s, 7.2 ps, 4.2%; branch 3 at q = (1/9, 0, 1/5), ×12, 44 cm⁻¹, 4.0 km/s, 1.8 ps, 3.3%; branch 1 at q = (1/9, 0, 1/5), ×12, 18 cm⁻¹, 1.8 km/s, 9.4 ps, 3.2%; branch 2 at q = (1/9, 0, 0), ×6, 20 cm⁻¹, 2.4 km/s, 7.7 ps, 3.1%; branch 3 at q = (0, 0, 1/5), ×2, 21 cm⁻¹, 3.1 km/s, 10 ps, 1.9%; branch 2 at q = (1/9, 1/9, 0), ×6, 32 cm⁻¹, 2.3 km/s, 6.8 ps, 1.7%; branch 1 at q = (1/9, 0, 2/5), ×12, 27 cm⁻¹, 1.6 km/s, 7.0 ps, 1.6%. The modes nearest Γ also stand for the longer waves that the mesh misses, so their shares, and those of the lowest frequencies, depend on the mesh. The four-phonon rates are sampled at random, so the lifetime and share of a mode that is scattered mostly that way can be far off.", "It would be 24% higher without four-phonon scattering, the same with one isotope of each element, and the same by relaxation times. Tunnelling between modes gives 41% of it, or 0.48 W/(m K), which is left out of the shares of the heat above. Our own correction for the longest sound waves, which phono3py's mesh samples poorly, gives 6% of the conductivity. In grains of 100 nm, whose walls scatter every phonon, it is 1.12 W/(m K), or 96% as much. That includes 0.48 W/(m K) of tunnelling, which was calculated again with the walls' scattering added to the modes' widths. Of the heat in those grains, tunnelling aside, half is carried below 53 cm⁻¹ and nine tenths below 219, and the lowest three branches carry 50%. With tunnelling, the conductivity within such a grain is 1.37 W/(m K) along a, 1.37 along b and 0.64 along c. Tunnelling isn't calculated again for the mean values without four-phonon scattering and with one isotope of each element, but is held at 0.48 W/(m K).", "By the fitted force constants, the lowest optical mode at Γ is 50 cm⁻¹, moving the atoms mostly perpendicular to c, with 51% of its kinetic energy on F, 26% on Ni and 23% on Fe; and the lowest mode of the waves that double the cell, at A, is 30 cm⁻¹, moving the atoms mostly perpendicular to c, with 36% of its kinetic energy on F, 27% on Ag, 19% on Ni and 17% on Fe. Under 40 cm⁻¹ the fit can be off by tens of cm⁻¹, and can hide a weak instability. A mode can be low because its atoms are heavy, so these shares needn't show which atom is held most loosely.", "At 600 K its phonons are strongly damped. Heat then also shifts their frequencies, which is left out, and can change the value by a third or more.", "A separate calculation of its harmonic spectrum, by frozen waves, found no imaginary mode at its own wavevectors.", "The remaining notes are on the crystal's structure and ground state.", "The magnetic order is undecided, since the lowest states are too close to rank with confidence."]}, "run_times": {"this_property": ["Drawing of randomly displaced supercells: 2 s on 4 vCPUs (Intel Xeon).", "r²SCAN+U single point, 82 runs (spin-polarised): from 22 s (54 atoms, 2×2×2 k-mesh) to 96 s (90 atoms, 12 k-points) on 16 vCPUs (AMD EPYC), summing to 70 min.", "PBEsol+U single point, 2 runs (18 atoms, spin-polarised): 16 s (48 k-points) and 26 s (196 k-points) on 4 vCPUs (AMD EPYC).", "PBEsol+U relaxation (18 atoms, 48 k-points, spin-polarised, 5 steps): 19 s on 4 vCPUs (AMD EPYC).", "PBEsol+U single point with band energies, 3 runs (18 atoms, 196 k-points, spin-polarised): from 18 s (bands at 37 k-points) to 22 s (bands at 42 k-points) on 16 vCPUs (AMD EPYC), summing to 61 s.", "PBEsol+U DFPT permittivity and Born charges with their ground state (18 atoms, 108 k-points, further k-points of its own for the field's response, spin-polarised): 47 s on 16 vCPUs (AMD EPYC).", "phono3py and FourPhonon, phonon Boltzmann transport with three-phonon scattering and randomly sampled four-phonon processes, after a fit of force constants to given forces (18 atoms, 405 three-phonon q-points): 4.2 min on 16 vCPUs (AMD EPYC).", "Together these used 20 vCPU-hours."]}}